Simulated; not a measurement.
{"formula": "Cu6TaVSe8", "space_group": "P-4m2", "property": "Bader charges", "method": {"name": "r²SCAN, with Bader's analysis of the density", "program": "our DFT code", "known_error": "In our tests on over 100 crystals, our DFT code's and VASP's mean charges of an element differed by 0.01 e in the median, and by about 0.3 e at most, in perchlorates, where our DFT code's match a calculation with all the electrons."}, "notes": ["Sites are numbered by element in the order of the structure's list, and are given only where an element's atoms differ by 0.05 e or more.", "A Bader charge is not an oxidation state: in a salt it's usually smaller, and in an alloy it also counts how the atoms share the space.", "Our own script averages the atoms' charges, and gives any maximum of the density on a bond between two like atoms of a non-metal or metalloid to those atoms.", "The values leave out spin–orbit coupling.", "The remaining notes are on the crystal's structure and ground state.", "r²SCAN puts Cu's and Ag's filled d levels too high, so such a compound's gap is typically 0.6 to 1.1 eV too narrow, and can close."], "values": {"mean_charges_e": {"Cu": 0.37, "Ta": 1.67, "V": 1.36, "Se": -0.66}, "charges_of_unlike_sites_e": {"Cu1": 0.4, "Cu2": 0.34, "Cu3": 0.37}, "mean_basin_volumes_Å3": {"Cu": 14.7, "Ta": 14.3, "V": 10.2, "Se": 30.3}}, "structure": {"cell": {"a": 7.95, "c": 5.623}, "sites": [["Cu", "1a", 0, 0, 0], ["Cu", "1b", 0.5, 0.5, 0], ["Cu", "4i", 0.2479, 0.2479, 0.5], ["Ta", "1c", 0.5, 0.5, 0.5], ["V", "1d", 0, 0, 0.5], ["Se", "4j", 0.2406, 0, 0.2583], ["Se", "4k", 0.2486, 0.5, 0.2498]], "relaxed_in": "r²SCAN", "starting_structure": "a calculated one from the Materials Project"}, "ground_state": {"method": "r²SCAN", "program": "our DFT code", "energy_above_hull_meV_per_atom": 0, "magnetic_order": "none"}, "run_times": {"this_property": ["Our DFT code, r²SCAN single point with Bader charges (16 atoms, 175 k-points): 92 s on 4 vCPUs (AMD EPYC)."]}}